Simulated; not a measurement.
{"formula": "YSc4Hf", "space_group": "Amm2", "property": "plasma frequency and Fermi velocity", "method": {"name": "r²SCAN", "program": "The DFT code and BoltzTraP2 26.3.1", "known_error": "In our tests on 28 metals, its plasma frequencies missed the measured ones by 13% in the median and were mostly too high, most of all in the magnets Fe and FeSn, at 1.7 and 2.6 times the measured."}, "notes": ["BoltzTraP2 interpolated the bands from 239 irreducible k-points. The sums over the Fermi surface are at 300 K, without spin–orbit coupling. The plasma frequency is Drude's, unscreened. All electrons are taken to have one mean free path λ, which isn't calculated. Correlations that make electrons heavier are left out.", "These are the figures of the magnetic order that is given, and can change much with that order."], "caution": "The crystal's structure or ground state is in some doubt; see the notes after the results.", "structure": {"cell": {"a": 5.267, "b": 3.321, "c": 17.529}, "sites": [["Y", "2a", 0, 0, 0], ["Sc", "2a", 0, 0, 0.3271], ["Sc", "2a", 0, 0, 0.671], ["Sc", "2b", 0.5, 0, 0.5653], ["Sc", "2b", 0.5, 0, 0.8828], ["Hf", "2b", 0.5, 0, 0.2224]], "relaxed_in": "r²SCAN", "starting_structure": "a calculated one from the Alexandria database"}, "values": {"plasma_frequency_eV": 2.66, "rms_fermi_velocity_1e5_m_per_s": 2.42, "resistivity_times_mean_free_path_1e-16_ohm_m2": 17.8, "lowest_plasma_frequency_eV": 1.68, "highest_plasma_frequency_eV": 3.42, "resistivity_times_mean_free_path_along_best_axis_1e-16_ohm_m2": 11.0, "resistivity_times_mean_free_path_along_worst_axis_1e-16_ohm_m2": 43.7, "spin_polarisation_of_current_percent": -1}, "ground_state": {"method": "r²SCAN", "program": "dft", "energy_above_hull_meV_per_atom": 64, "magnetic_order": "ferromagnetic", "kind_of_order_is_decided_in_this_method": false}, "notes_on_the_results": {"notes": ["The plasma frequency is 3.42 eV along a, 2.60 along b and 1.68 along c, with a root mean square of 2.66.", "The resistivity times λ is 11.0 × 10⁻¹⁶ Ω m² along a, 18.5 along b and 43.7 along c, with a harmonic mean of 17.8.", "The mean plasma frequency is 1.88 eV for the majority spin and 1.89 eV for the minority spin, which add in squares. In these sums the two spins have 0.59 and 0.60 states per eV and atom, with root-mean-square velocities of 2.42 and 2.42 × 10⁵ m/s. With one relaxation time, the current's spin polarisation is 1%, in favour of the minority spin.", "The remaining notes are on the crystal's structure and ground state.", "The magnetic order is undecided, since the lowest states are too close to rank with confidence. DFT often gives a metal weak moments that the real one lacks, so this one's may not be real."]}, "run_times": {"this_property": ["r²SCAN single point with band energies, 3 runs (6 atoms, 560 k-points, spin-polarised): from 35 s (bands at 98 k-points) to 42 s (bands at 239 k-points) on 16 vCPUs (AMD EPYC), summing to 2.0 min.", "BoltzTraP2, band interpolation and Boltzmann transport, 2 runs (6 atoms, 14 bands): 4 s (98 irreducible k-points) and 4 s (239 irreducible k-points) on 4 vCPUs (AMD EPYC).", "Together these used 32 vCPU-minutes."]}}